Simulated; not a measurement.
{"formula": "Mg2Pd5Zn5", "space_group": "C2/m", "property": "plasma frequency and Fermi velocity", "method": {"name": "r²SCAN", "program": "The DFT code and BoltzTraP2 26.3.1", "known_error": "In our tests on 28 metals, its plasma frequencies missed the measured ones by 13% in the median and were mostly too high, most of all in the magnets Fe and FeSn, at 1.7 and 2.6 times the measured."}, "notes": ["BoltzTraP2 interpolated the bands from 2360 irreducible k-points. The sums over the Fermi surface are at 300 K, without spin–orbit coupling. The plasma frequency is Drude's, unscreened. All electrons are taken to have one mean free path λ, which isn't calculated. Correlations that make electrons heavier are left out."], "values": {"plasma_frequency_eV": 5.87, "rms_fermi_velocity_1e5_m_per_s": 8.44, "resistivity_times_mean_free_path_1e-16_ohm_m2": 12.8, "lowest_plasma_frequency_eV": 5.02, "highest_plasma_frequency_eV": 6.44, "resistivity_times_mean_free_path_along_best_axis_1e-16_ohm_m2": 10.4, "resistivity_times_mean_free_path_along_worst_axis_1e-16_ohm_m2": 16.7}, "structure": {"cell": {"a": 12.786, "b": 3.337, "c": 9.209, "beta": 115.57}, "sites": [["Mg", "4i", 0.3379, 0, 0.9917], ["Pd", "2a", 0, 0, 0], ["Pd", "4i", 0.0973, 0, 0.7551], ["Pd", "4i", 0.1513, 0, 0.4797], ["Zn", "2d", 0, 0.5, 0.5], ["Zn", "4i", 0.2531, 0, 0.2827], ["Zn", "4i", 0.4316, 0, 0.7551]], "relaxed_in": "r²SCAN", "starting_structure": "a calculated one from the Alexandria database"}, "ground_state": {"method": "r²SCAN", "program": "dft", "energy_above_hull_meV_per_atom": 73, "magnetic_order": "none"}, "notes_on_the_results": {"notes": ["The plasma frequency is 6.44 eV along b, 6.05 at 22° from [101] and 5.02 at 2° from [10−1], with a root mean square of 5.87. On their own k-mesh, these sums have 0.27 states per eV and atom at the Fermi level.", "The resistivity times λ is 10.4 × 10⁻¹⁶ Ω m² along b, 12.6 at 19° from [101] and 16.7 at 2° from [10−1], with a harmonic mean of 12.8."]}, "run_times": {"this_property": ["r²SCAN single point with band energies, 8 runs (12 atoms, 288 k-points): from 12 s (bands at 320 k-points) to 52 s (bands at 1,180 k-points) on 16 vCPUs, summing to 3.5 min.", "BoltzTraP2, band interpolation and Boltzmann transport, 4 runs (12 atoms): from 8 s (6 bands, 111 irreducible k-points) to 32 s (7 bands, 2,360 irreducible k-points) on 4 vCPUs (AMD EPYC), summing to 61 s.", "Together these used 60 vCPU-minutes."]}}